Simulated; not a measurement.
{"formula": "K2FeF4", "space_group": "I4/mmm", "property": "lattice thermal conductivity", "of": {"temperature_K": 600}, "method": {"name": "the phonons' Boltzmann equation with three-phonon, four-phonon and isotope scattering but none by spins, and wave-like tunnelling between branches, on forces from r²SCAN+U", "program": "The DFT code, phono3py 4.13 and FourPhonon 1.3, with our own scripts for the force constants", "known_error": "In our tests near 300 K, some in PBEsol, crystals that were too anharmonic for this method or had imaginary modes came out at 0.3 to 4 times the measured value."}, "notes": ["The crystal is taken as perfectly ordered, and any mixing of its elements on one kind of site, as in a solid solution, would usually lower the conductivity, and greatly if their masses differ widely.", "An element's sites are numbered in the order in which the structure lists them.", "Wavevectors q are in the reciprocal axes of the conventional cell.", "The remaining notes are on the crystal's structure and ground state.", "In our tests on five chlorides and bromides, the gap in r²SCAN with a U was up to 1.5 eV too narrow. We have tested no fluoride, whose gap may be several eV too narrow.", "r²SCAN+U can choose the wrong magnetic order, or give one to a crystal that really has none."], "caution": "Some of these results are doubtful; see the notes after them.", "structure": {"cell": {"a": 4.175, "c": 12.849}, "sites": [["K", "4e", 0, 0, 0.3584], ["Fe", "2a", 0, 0, 0], ["F", "4c", 0, 0.5, 0], ["F", "4e", 0, 0, 0.1565]], "relaxed_in": "r²SCAN+U (U = 2.5 eV on Fe)", "starting_structure": "a calculated one from the Materials Cloud three-dimensional crystals database, as copied in the data set Massive Atomic Diversity"}, "values": {"conductivity_W_per_m_K": null}, "ground_state": {"method": "r²SCAN+U", "program": "dft", "energy_above_hull_meV_per_atom": 0, "magnetic_order": "antiferromagnetic"}, "notes_on_the_results": {"notes": ["The conductivity isn't settled, since in displacements as large as thermal motion's at 600 K the cubic forces are 37.3% of the harmonic ones, and we trust force constants of the lattice at rest only up to 30%. The fitted force constants give no imaginary phonon.", "Its phonons' widths are on average 59.1% of their frequencies, counting none as over 100%, where we trust this perturbation theory only up to 8%. Without four-phonon scattering, whose calculated rates are unsure once they are so high, the mean width would be 25.8%. The solution itself came to 0.60 W/(m K), as a mean over directions. That and the figures below may be far off, and count as no values. In our tests, crystals that were too anharmonic mostly came out at 0.4 to 0.9 times their measured conductivities, but CuI at 4 times. The force constants were fitted to the forces in 50 randomly displaced supercells, with Born charges found by perturbation theory with PBEsol+U, on the crystal as relaxed in that, with a U of 3.5 eV on Fe.", "By direction, the solution came to 0.58 W/(m K) in the plane of a and b, and 0.64 along c.", "The forces are those of the antiferromagnetic state that was calculated, at 0 K. Its spins or orbitals then have less symmetry than the crystal, so the fit averages the force constants over their domains, and misses the harmonic forces by 4.3%. Heat that the spins carry is left out, and so is their scattering of phonons. That scattering would lower the lattice's part, above all where the spins are disordered. In our test at 300 K, MnF₂, MnO and MnTe, and NiO and Fe₂O₃ with a U, came out at 0.7 to 1.4 times their measured conductivities, but Cr₂O₃ at 3.4 times.", "The heat capacity is 2.53 MJ/(m³ K). In displacements as large as classical thermal motion's, the cubic forces are 37% of the harmonic ones. The strongest bonds set that figure, which says little of a loosely held atom. Over all the modes, most of which carry little heat, the phonons' widths are on average 59.1% of their frequencies, and would be 25.8% without four-phonon scattering. Four-phonon collisions make 56% of the scattering of those that carry the heat.", "Half of the heat is carried by phonons below 59 cm⁻¹, and nine tenths below 305, in a spectrum that reaches 503. Half is carried by free paths of over 0.73 nm, in modes that hold 1.3% of the heat capacity. Half is carried by phonons that are faster than 2.5 km/s, and half by those that live longer than 0.25 ps. These medians follow whichever modes still carry the heat, so more scattering can raise them.", "By frequency, in steps of 50 cm⁻¹ from zero, the shares of the heat are 46, 12, 6, 5, 9, 12, 2, 3 and 4%, with 1% above 450. By branch, counted from the lowest at each wavevector, the first 6 carry 15, 22, 20, 1, 1 and 1%, and the other 15 together 41%.", "These are the 8 modes with the largest shares of the heat on this mesh of 1,690 wavevectors, each with its number of equivalent wavevectors, its frequency, speed and lifetime, and their joint share: branch 3 at q = (1/13, 0, 0), ×4, 33 cm⁻¹, 5.2 km/s, 2.6 ps, 5.2%; branch 3 at q = (0, 0, 1/5), ×2, 28 cm⁻¹, 5.3 km/s, 5.2 ps, 4.1%; branch 3 at q = (1/13, 0, 1/5), ×8, 40 cm⁻¹, 4.8 km/s, 1.4 ps, 3.9%; branch 1 at q = (1/13, 0, 0), ×4, 14 cm⁻¹, 2.3 km/s, 7.5 ps, 2.9%; branch 1 at q = (0, 0, 1/5), ×2, 12 cm⁻¹, 2.2 km/s, 17 ps, 2.4%; branch 2 at q = (0, 0, 1/5), ×2, 12 cm⁻¹, 2.2 km/s, 17 ps, 2.4%; branch 2 at q = (1/13, 0, 1/5), ×8, 24 cm⁻¹, 3.0 km/s, 1.9 ps, 2.0%; branch 3 at q = (1/13, 1/13, 1/5), ×8, 46 cm⁻¹, 4.3 km/s, 0.95 ps, 1.9%. The modes nearest Γ also stand for the longer waves that the mesh misses, so their shares, and those of the lowest frequencies, depend on the mesh. The four-phonon rates are sampled at random, so the lifetime and share of a mode that is scattered mostly that way can be far off.", "It would be 66% higher without four-phonon scattering, the same with one isotope of each element, and the same by relaxation times. Tunnelling between modes gives 60% of it, or 0.36 W/(m K), which is left out of the shares of the heat above. Our own correction for the longest sound waves, which phono3py's mesh samples poorly, gives 4% of the conductivity. In grains of 100 nm, whose walls scatter every phonon, it is 0.59 W/(m K), or 98% as much. That includes 0.36 W/(m K) of tunnelling, which was calculated again with the walls' scattering added to the modes' widths. Of the heat in those grains, tunnelling aside, half is carried below 65 cm⁻¹ and nine tenths below 330, and the lowest three branches carry 54%. With tunnelling, the conductivity within such a grain is 0.57 W/(m K) along a, 0.57 along b and 0.62 along c. Tunnelling isn't calculated again for the mean values without four-phonon scattering and with one isotope of each element, but is held at 0.36 W/(m K).", "By the fitted force constants, the lowest optical mode at Γ is 95 cm⁻¹, moving the atoms mostly perpendicular to c, with 49% of its kinetic energy on F (45% on F2) and 46% on K; and the lowest mode of the waves that double the cell, at q = (1/2, 1/2, 0), is 20 cm⁻¹, with 82% of its kinetic energy on F (53% on F2 and 28% on F1) and 18% on K. Under 40 cm⁻¹ the fit can be off by tens of cm⁻¹, and can hide a weak instability. A mode can be low because its atoms are heavy, so these shares needn't show which atom is held most loosely.", "At 600 K its phonons are strongly damped. Heat then also shifts their frequencies, which is left out, and can change the value by a third or more.", "A separate calculation of its harmonic spectrum, by frozen waves, found no imaginary mode at its own wavevectors."]}, "run_times": {"this_property": ["Drawing of randomly displaced supercells: 1 s on 4 vCPUs (AMD EPYC).", "r²SCAN+U single point, 52 runs (spin-polarised): from 26 s (56 atoms, 4 k-points) to 2.0 min (70 atoms, 6 k-points) on 16 vCPUs (AMD EPYC), summing to 43 min.", "r²SCAN+U single point, 2 runs (56 atoms, 2 k-points, spin-polarised): 51 to 56 s each on 4 vCPUs (AMD EPYC).", "PBEsol+U single point, 5 runs (14 atoms, spin-polarised): from 6 s (36 k-points, light settings) to 20 s (200 k-points) on 4 vCPUs (AMD EPYC), summing to 56 s.", "PBEsol+U search for the lowest filling of the orbitals, 2 runs (14 atoms, 3×3×3 k-mesh, spin-polarised, light settings): 4 to 18 s each on 4 vCPUs (AMD EPYC).", "PBEsol+U relaxation (14 atoms, 48 k-points, spin-polarised, 5 steps): 16 s on 4 vCPUs (AMD EPYC).", "PBEsol+U single point with band energies (14 atoms, 200 k-points, bands at 59 k-points, spin-polarised): 15 s on 16 vCPUs (Intel Xeon).", "PBEsol+U single point with band energies (14 atoms, 200 k-points, bands at 11 k-points, spin-polarised): 21 s on 4 vCPUs (AMD EPYC).", "PBEsol+U DFPT permittivity and Born charges with their ground state (14 atoms, 96 k-points, further k-points of its own for the field's response, spin-polarised): 44 s on 16 vCPUs (AMD EPYC).", "phono3py and FourPhonon, phonon Boltzmann transport with three-phonon scattering and randomly sampled four-phonon processes, after a fit of force constants to given forces (7 atoms, 1,690 three-phonon q-points): 3.8 min on 16 vCPUs (Intel Xeon).", "Together these used 13 vCPU-hours."]}}